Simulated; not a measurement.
{"formula": "Rb3GeF7", "space_group": "P4/mbm", "property": "refractive index and optical absorption", "method": {"name": "r²SCAN by independent particles, moved to HSE06's gap, without excitons, local fields, phonons or spin–orbit coupling", "program": "dft", "known_error": "In our tests on 54 crystals with direct gaps over 1.2 eV, it missed the refractive index measured below the gap by 3% on average, while Abbe numbers were about a quarter too high, and absorption near the edge was often only half the measured."}, "notes": ["The onsets rest on HSE06's gap, which is too narrow in such halides, and leave out excitons, which lower a real edge and so take back part of that error. In our tests on five, that gap lay from 1.5 eV under the measured edge of absorption to 0.3 above it.", "The remaining notes are on the crystal's structure and ground state.", "The gap of a halide in r²SCAN is typically 25 to 35% too narrow, by our tests."], "structure": {"cell": {"a": 8.002, "c": 5.893}, "sites": [["Rb", "2a", 0, 0, 0], ["Rb", "4h", 0.1911, 0.6911, 0.5], ["Ge", "2d", 0, 0.5, 0], ["F", "2b", 0, 0, 0.5], ["F", "4g", 0.159, 0.659, 0], ["F", "8k", 0.3885, 0.8885, 0.2188]], "relaxed_in": "r²SCAN", "starting_structure": "a calculated one from the Materials Project"}, "values": {"refractive_index_at_long_wavelengths": 1.43, "electronic_permittivity": 2.05, "refractive_index_at_589_nm": 1.44, "birefringence_at_long_wavelengths": 0.003, "birefringence_at_589_nm": 0.003, "abbe_number": 110, "onset_of_direct_absorption_at_1_per_μm_eV": 7.29, "onset_above_band_gap_eV": 0.29, "onset_of_direct_absorption_at_10_per_μm_eV": 9.57, "direct_absorption_at_589_nm_per_μm": 0, "efficiency_of_an_ideal_solar_cell_0.5_μm_thick_by_direct_absorption_percent": 0.0}, "ground_state": {"method": "r²SCAN", "program": "dft", "energy_above_hull_meV_per_atom": 0, "magnetic_order": "none"}, "notes_on_the_results": {"notes": ["Every transition is moved up by 1.33 eV, which makes the least direct gap 7.00 eV, as in HSE06. That is also its band gap.", "The transition across r²SCAN's least direct gap, at Γ, is weak: its Kane energy 2|p|²/m is 0.36 eV, as a mean over polarisations (0.54 across c and 0.00 along c). That is summed over the 2 transitions within about 0.03 eV of the lowest. The first transition at that point whose mean Kane energy is 1 eV or more lies 2.31 eV higher.", "The polarisations' onsets lie close together: their spread, from where one reaches 1 per μm to where all do, is 0.05 eV.", "Up to 14 eV, the mean ε₂, smoothed by 0.1 eV, has peaks of 1.4 at 10.9 eV, 0.62 at 11.8 eV and 2.0 at 13.4 eV."]}, "run_times": {"this_property": ["HSE06 single point (22 atoms, 16 k-points): 14 s on 16 vCPUs (Intel Xeon).", "r²SCAN single point with independent-particle optics (22 atoms, 48 k-points, 12-point k-mesh for the optics, 172 bands, k·p interpolation between the k-points): 92 s on 4 vCPUs (Intel Xeon).", "r²SCAN single point with independent-particle optics (22 atoms, 48 k-points, 1 k-point for the optics, 51 empty bands): 39 s on 4 vCPUs (Intel Xeon).", "Together these used 12 vCPU-minutes."]}}